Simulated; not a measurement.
{"formula": "Bi7O5F11", "space_group": "C2", "property": "Pockels effect", "method": {"name": "r²SCAN perturbation theory for χ⁽²⁾, the Raman tensors, the Born charges and the vibrations at Γ, in a clamped cell at 0 K and at low optical frequency", "program": "The DFT code, with our own scripts for combining those by Veithen, Gonze and Ghosez's formula", "known_error": "In our tests on ten bulk crystals with gaps over 1.5 eV in r²SCAN, a main entry was typically 16% from the measured one and 0.6 to 1.3 times it, but three or four times off against films of AlN and GaN, and other entries were rougher."}, "notes": ["r is in Voigt's notation, with x along a, y along b and z normal to both. Symmetry gives the entries that aren't listed, and all change sign in the inverted crystal.", "Each largest value is over all polarisations of the light and directions of the field. The field's sense, which isn't given, is the one that makes r positive, and its parts' signs follow that.", "A field E changes the refractive index n by −n³rE/2.", "The electrons' and the ions' parts are given for the six largest entries only.", "Where a cation has a lone pair, as Pb, Bi and Sn can, r²SCAN can greatly overstate the polar distortion, as it did in PbTiO₃ and Sn₂P₂S₆.", "The tests that give the known error had no compound of Bi.", "The values leave out spin–orbit coupling.", "The remaining notes are on the crystal's structure and ground state.", "With spin–orbit coupling a gap in r²SCAN is usually too narrow, so it needn't be nearer the real one than the gap without."], "values": {"largest_r_pm_per_V": 1.86, "largest_n3r_pm_per_V": 14.6, "largest_n3r_over_the_permittivity_along_the_field_pm_per_V": 0.48, "of_the_largest_r": {"light_polarised": "at θ = 48° from z and φ = 67° from x", "field": "at θ = 19° from z and φ = 149° from x", "electrons_part_pm_per_V": 0.17, "ions_part_pm_per_V": 1.69, "clamped_permittivity_along_the_field": 50.2, "vibrations_that_give_most": [{"frequency_cm-1": 127, "part_pm_per_V": 0.59, "kinetic_energy": "75% on F and 23% on Bi"}, {"frequency_cm-1": 48, "part_pm_per_V": 0.5, "kinetic_energy": "64% on Bi and 34% on F"}]}, "of_the_largest_n3r_over_the_permittivity": {"light_polarised": "at θ = 43° from z and φ = 0° from x", "field": "along b", "refractive_index": 2.031, "r_pm_per_V": 1.0, "electrons_part_pm_per_V": 0.21, "ions_part_pm_per_V": 0.79, "clamped_permittivity_along_the_field": 17.2, "vibrations_that_give_most": [{"frequency_cm-1": 153, "part_pm_per_V": 2.15, "kinetic_energy": "82% on F and 14% on Bi"}, {"frequency_cm-1": 171, "part_pm_per_V": -1.35, "kinetic_energy": "51% on F and 42% on Bi"}]}, "r_pm_per_V": {"r43": -1.8, "r61": 1.32, "r52": -0.71, "r63": -0.3, "r12": -0.29, "r32": -0.28, "r22": 0.24, "r41": -0.02}, "electrons_parts_pm_per_V": {"r43": -0.19, "r61": -0.05, "r52": -0.1, "r63": -0.11, "r12": -0.05, "r32": -0.16}, "ions_parts_pm_per_V": {"r43": -1.61, "r61": 1.37, "r52": -0.62, "r63": -0.19, "r12": -0.24, "r32": -0.12}, "refractive_indices_for_light_polarised": {"along b": 1.916, "at θ = 84° from z and φ = 180° from x": 1.982, "at θ = 6° from z and φ = 0° from x": 2.059}}, "structure": {"cell": {"a": 13.547, "b": 5.536, "c": 9.178, "beta": 95.73}, "sites": [["Bi", "2a", 0, 0, 0], ["Bi", "4c", 0.0693, 0.6078, 0.7119], ["Bi", "4c", 0.1251, 0.0232, 0.4206], ["Bi", "4c", 0.193, 0.5953, 0.1392], ["O", "2b", 0, 0.8096, 0.5], ["O", "4c", 0.0573, 0.8233, 0.2257], ["O", "4c", 0.107, 0.7295, 0.9499], ["F", "2b", 0, 0.3037, 0.5], ["F", "4c", 0.0578, 0.3321, 0.2169], ["F", "4c", 0.1418, 0.972, 0.6918], ["F", "4c", 0.179, 0.2434, 0.981], ["F", "4c", 0.1894, 0.6587, 0.4643], ["F", "4c", 0.2439, 0.9671, 0.2419]], "relaxed_in": "r²SCAN", "starting_structure": "a measured one from the Crystallography Open Database"}, "ground_state": {"method": "r²SCAN", "program": "dft", "energy_above_hull_meV_per_atom": 0, "magnetic_order": "none"}, "notes_on_the_results": {"notes": ["The electrons' response keeps r²SCAN's own gap, which is about 4.6 eV on its k-mesh, though a mesh can miss the band edges. The cell is clamped, as above its acoustic resonances, so the part that a piezoelectric strain adds is left out.", "An assumed error of 0.06 eV/Å² in the force constants could change the largest r by about 0.21 pm/V.", "The product n³r is largest for about the same light and field as r.", "An assumed error of 0.06 eV/Å² in the force constants could change the r in the largest n³r over the permittivity by about 0.15 pm/V.", "The remaining notes are on the crystal's structure and ground state.", "Without spin–orbit coupling, a wide gap in r²SCAN of an oxide of Bi is typically within about 10% of the measured edge of absorption."]}, "run_times": {"this_property": ["r²SCAN DFPT Raman tensors and χ⁽²⁾ with their ground state (23 atoms, 18 k-points, 48-point k-mesh for the density and further k-points of its own for the field's response): 2.9 min on 16 vCPUs (AMD EPYC).", "r²SCAN DFPT Γ-point phonons, permittivity and Born charges with their ground state (23 atoms, 30 k-points, further k-points of its own for the field's response): 84 s on 16 vCPUs (AMD EPYC).", "Together these used 68 vCPU-minutes."]}}